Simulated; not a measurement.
{"formula": "AgVI4", "space_group": "C2/m", "property": "one free layer's structure and bands, and the energy to peel it off the crystal", "method": {"name": "r²SCAN+U+rVV10 (U = 1 eV on V)", "program": "dft", "known_error": "Layers with moments or a Hubbard U are all but untested against measurement, and in our tests of r²SCAN+rVV10 on others its exfoliation energies lay within the wide scatter of measurements for three crystals and 35% under the one measurement for a fourth, and of gapless layers only graphene has been compared, whose work function it put 0.3 eV too low."}, "notes": ["The layer's gap and levels depend on the Hubbard U, and on the program: in our tests on three such layers, two programs' gaps differed by 0.03 to 0.5 eV.", "The layer's values leave out spin–orbit coupling.", "The free layer keeps the order of spins that it has within the crystal, and no other was tried.", "The shortest contact between the crystal's layers is I–I.", "The layer was relaxed with about 14 Å of vacuum between its images, keeping its symmetry, and wasn't tested for distortions or unstable vibrations. Its cell is converged to about 0.3% by its stress, with any steps made between relaxations in fixed cells.", "The space group and the ground state are the bulk crystal's, as are the sizes of the errors in the later notes, though their warnings about the method hold for the layer too.", "The remaining notes are on the crystal's structure and ground state.", "r²SCAN+U+rVV10 can choose the wrong magnetic order, or give one to a crystal that really has none."], "caution": "Some of these results are doubtful; see the notes after them.", "structure": {"free_layer": {"layer_group_in_its_standard_setting": "p2/m11", "cell": {"a": 4.07, "b": 7.327, "gamma": 90.0}, "columns": ["element", "x", "y", "height_Å", "moment_within_its_sphere_μB"], "atoms": [["Ag", 0.0, 0.0, 0.0, -0.12], ["V", 0.5, 0.5, 0.0, 2.43], ["I", 0.0, 0.6411, -1.675, -0.06], ["I", 0.5, 0.1809, -1.557, -0.16], ["I", 0.5, 0.8191, 1.557, -0.16], ["I", 0.0, 0.3589, 1.675, -0.06]], "relaxed_in": "r²SCAN+U+rVV10 (U = 1 eV on V)"}, "bulk_crystal": {"cell": {"a": 14.963, "b": 4.08, "c": 7.34, "beta": 118.61}, "sites": [["Ag", "2a", 0, 0, 0], ["V", "2d", 0, 0.5, 0.5], ["I", "4i", 0.1264, 0, 0.4817], ["I", "4i", 0.3817, 0, 0.0651]], "relaxed_in": "r²SCAN+U+rVV10 (U = 1 eV on V)", "starting_structure": "a calculated one from the Alexandria database"}}, "values": {"exfoliation_energy_meV_per_Å2": 14.6, "exfoliation_energy_meV_per_atom": 73, "exfoliation_energy_from_a_better_stacking_meV_per_Å2": 14.9, "layer_band_gap_eV": 0.0, "layer_states_at_fermi_level_per_eV_per_atom": 0.67, "layer_work_function_eV": 5.86, "layer_magnetic_order": "ferromagnetic", "layer_net_moment_μB_per_formula_unit": 2.0, "layer_thickness_between_outermost_nuclei_Å": 3.35, "layer_strain_when_freed_percent": -0.2, "layer_spacing_in_the_crystal_Å": 6.57, "shortest_contact_between_layers_Å": 4.12}, "ground_state": {"method": "r²SCAN+U+rVV10", "program": "dft", "energy_above_hull_meV_per_atom": 12, "magnetic_order": "ferromagnetic"}, "notes_on_the_results": {"notes": ["By an estimate from runs of rigid layers, the crystal would gain 0.3 meV/Å² by sliding its layers to another stacking.", "Its electrons with a Hubbard U keep the orbitals that they fill in the crystal.", "The remaining notes are on the crystal's structure and ground state.", "The crystal comes out as a metal with its U, which suits insulators: a U favours moments, and an order of charges or orbitals that would open a gap can be missed."]}, "run_times": {"this_property": ["r²SCAN+U+rVV10 single point, 10 runs (6 atoms, spin-polarised): from 40 s (112 k-points, cell with vacuum) to 2.1 min (1,120 k-points) on 16 vCPUs (Intel Xeon), summing to 16 min.", "r²SCAN+U+rVV10 relaxation in a fixed cell, 4 runs (6 atoms, 112 k-points, spin-polarised, cell with vacuum, 4 steps): 68 to 93 s each on 16 vCPUs (Intel Xeon), summing to 5.1 min.", "r²SCAN+U+rVV10 single point with band energies, 2 runs (6 atoms, 112 k-points, spin-polarised, cell with vacuum): 45 s (bands at 20 k-points) and 63 s (bands at 118 k-points) on 16 vCPUs (Intel Xeon).", "Together these used 6.0 vCPU-hours."]}}